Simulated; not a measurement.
{"title": "HF breaking the last Si–O back bond of (*O)SiF₃, with H₂O as the proton's relay, on α-cristobalite SiO₂(101) with 4.9 single silanols per nm²", "sort": "cleavage of the last back bond", "process": "chemical etching, by neutral molecules or atoms in a vacuum, with no ions, light or solvent", "equation": "(*O)SiF₃ + HF(g) + H₂O(g) → *OH + H₂O(g) + SiF₄(g)", "notation": "A star marks an atom that is bound to the rest of the solid, a dot a dangling bond, and (g) one molecule or atom in the gas.", "surface": "α-cristobalite SiO₂(101) with 4.9 single silanols per nm². In place of one OH, a further Si atom with F, F and F was bound to the surface through O.", "molecules": ["HF, hydrogen fluoride", "H₂O, water"], "series": [{"series": "A molecule breaks one of a surface atom's bonds (the etchant: HF; the surface: α-cristobalite SiO₂(101) with 4.9 single silanols per nm²; the site: 1; the bond: to *O (a back bond); the atom's end groups: F₃; the atom's bonds to the solid: 1; the added atom: Si through O)", "what_changes": "the proton's relay", "here": "H₂O"}, {"series": "A molecule breaks one of a surface atom's bonds (the etchant: HF; the proton's relay: H₂O; the surface: α-cristobalite SiO₂(101) with 4.9 single silanols per nm²; the site: 1; the bond: to *O (a back bond); the atom's bonds to the solid: 1; the added atom: Si through O)", "what_changes": "the atom's end groups", "here": "F₃"}], "method": {"slab": "The slab was cut from the bulk crystal, with two sheets of tetrahedra. Its lowest layers are held at the bulk's places, and their cut bonds are capped with H. Its top was annealed with the learned potential PET-MAD-S 1.6, and r²SCAN+rVV10 then chose among several forms. For this record DFT relaxed all but the 40 held atoms of the slab's 115 (Si₃₃H₁₅O₆₄F₃), in a periodic cell of 12.86 by 12.86 Å at 99° (1.63 nm²) that is 27.5 Å high. The cell's sides and the held atoms' places were set beforehand, with our DFT code, another plane-wave PAW code.", "dft": "Plane-wave PAW DFT in VASP 6.6.1, with a cutoff of 500 eV, the Γ point alone, Gaussian smearing of 0.01 eV and a dipole correction. Each gas is one molecule in a box, at the same cutoff. The PAW datasets are VASP's F_GW_new, H_GW, O_GW_new and Si, whose projectors are applied in real space on slabs. Structures were converged on r²SCAN+rVV10's own forces, to 0.03 eV/Å unless a doubt says otherwise, by our optimiser, in which a learned potential only chooses the next point. Each energy is then a single point from a fresh start, with its total moment held at a whole number. Where a closed shell on a slab had orbitals that polarise easily, or a narrow gap, a start with opposed moments was tried too, and a triplet if that won, if the gap was narrow or, in r²SCAN+rVV10, if one atom had filled and empty levels close together. A molecule with a small gap was tried at other total moments. Other methods began from r²SCAN+rVV10's moments, and on a slab kept an open shell's total. The lowest state is given, and that search can miss a lower one. The values in HSE06-D3(BJ), rev-vdW-DF2 and RPBE are such single points on r²SCAN+rVV10's structures, and not those methods' own minima or saddles. RPBE has no dispersion term, so can put a state that dispersion binds, as it does a large adsorbed molecule, far too high. Short launches in RPBE start each run, seed its spins, and print the charges of r²SCAN+rVV10's orbitals, which they then hold still. Their energies and forces, of which VASP can warn, aren't used. HSE06's exact exchange is on VASP's coarser grid (PRECFOCK = Fast), which by an estimate puts about 1% of such cases off by 0.02 to 0.05 eV, or over 10% of a small value.", "search": "Paths were searched with the potential PET-MAD (PET-MAD-S 1.6, learned from r²SCAN without spin), with D3(BJ) added. From 1 choice of reacting atoms it relaxed 230 poses with the bonds half made, tried to climb from 41 of them to saddles, and drove the bonds from 16 other starts, and found 29 paths, repeats included. 5 of the lowest paths were then tried in DFT. The record gives one that runs downhill from the gas if there is one, and otherwise the lowest, preferring those without side reactions. Each saddle has a negative curvature in DFT, and was followed down on both sides. A lower path, or another reaction altogether, may exist. Any barrier between the gas and the path's start wasn't searched for in DFT. Beside those counts, a second search from 40 new starts, with another learned potential, offered DFT two further paths. The lowest product was also sought by a second search, from new starts. Adsorbed forms were then sought again, by 234 relaxations on PET-MAD, this time also keeping those in which a proton passes to a base. DFT relaxed 1 of the new forms, which gave the adsorbed complex.", "clusters": "A value “on a cluster” is the slab's in HSE06-D3(BJ), plus the named method's less HSE06-D3(BJ)'s on H6F4O2Si2, which is cut from each structure around the reacting atoms, with H on its 3 cut bonds. A gas is its own cluster. Those runs are PySCF's, all-electron and scalar-relativistic (X2C), with density fitting and no counterpoise correction. The functionals are in x2c-TZVPPall with added diffuse functions, and the VV10 and rVV10 terms are evaluated on densities that were converged without them. CCSD(T) is on restricted Hartree–Fock orbitals in x2c-TZVPPall, with a frozen core, and without the empty natural orbitals that MP2 and HSE06 hardly fill. MP2 adds those orbitals and the step to x2c-QZVPPall with diffuse functions, without extrapolating. Whatever the cluster leaves out, such as most of a molecule's binding by dispersion, stays the hybrid's. In six steps of deposition, ωB97M-V's values on a cluster lay a mean 0.07 eV (6%) from its values on the whole slab in our DFT code, mostly binding more, and 0.19 eV (25%) for one adsorption.", "zero_point_terms": "They are harmonic, from the vibrations of 11 atoms at and around the reacting bonds, with all the others held. DFT's are from central differences of 0.03 Å, which soften the turning of an X–H, so that a free H₂'s or HF's reads up to about 200i cm⁻¹. "}, "known_errors": ["Where 17 saddles from the same search were set against experiments, mostly for small molecules on silicon and metals, r²SCAN+rVV10's energy from the gas was off by 0.38 eV on average (70% of their mean size), and too low in 16. Against seven measured activation energies of eliminations from silanes, halodisilanes and germanes in the gas, r²SCAN+rVV10 with zero-point terms was off by 0.18 eV on average (8%), and missed our mark on the changes between like reactions (0.28 eV off, or about 100% of their mean size). On those molecules ωB97M-V (7%) and CCSD(T) (5%) met our marks. The highest step of one atom's removal didn't predict the measured activation energies of eight whole etches of Si and SiO₂, and missed our mark. Three of those, all by halogens or their atoms, had a stage for which no path to a stable product was found, and the other five were off by 0.8 eV on average (about 80%). These checks, and any counts of repeated searches, are from calculations in our DFT code, another code. The quickest 26 of 28 steps that were searched afresh in both codes had the same sort of outcome, though in one a search found only a part of the path. Their r²SCAN+rVV10 barriers and other energies differed by a mean 0.018 eV (under 2%), and by at most 0.05 eV but for two reaction energies (0.13 and 0.28 eV), whose searches probably found different products. The other 2 weren't compared.", "In a random 44 steps with a whole barrier, a harder search from another seed moved that by a mean 0.04 eV (3%), and lowered no highest saddle by over 0.05 eV, but in two it found only a barrier 0.3 or 0.5 eV (5 or 48%) higher. Of eight with a partial or stray path, it lowered one by 1.05 eV (75% of those barriers' mean). Of 11 with no barrier, it gave a saddle in one. ", "Energies are electronic ones, extrapolated to no smearing, with no zero-point, thermal or entropy terms and no spin–orbit coupling. They hold for this slab and coverage, and the slab's size wasn't varied for this case.", "A lower adsorbed form may still lie nearby. "], "doubts": ["Some of these results are doubtful; see the notes after them."], "reacting_bonds": {"mechanism_searched": "The reacting Si atom gains F, and the O atom from which it parts gains H. The proton goes by way of H₂O, which takes it and gives up one of its own.", "site_and_mechanism": "by a relay", "bonds_to_form": ["Si112–F116", "O118–H117", "O111–H119"], "bonds_to_break": ["F116–H117", "O118–H119", "Si112–O111"]}, "outcome": "One saddle was found on the path. The step's largest rise is from the adsorbed complex to the products apart.", "values": [{"quantity": "barrier, for a later part of the step", "definition": "The energy of the saddle less that of the adsorbed complex. The path itself starts 0.49 eV above the latter, and no barrier between those two was calculated.", "eV": {"r²SCAN+rVV10": 0.53, "CCSD(T) on a cluster": 0.66, "HSE06-D3(BJ)": 0.66, "rev-vdW-DF2": 0.57, "RPBE": 0.84, "ωB97M-V on a cluster": 0.56}, "agreement": "The slab's 3 methods with dispersion span 0.13 eV, or 25% of r²SCAN+rVV10's value.", "zero_point_term_to_add_eV": {"r²SCAN+rVV10": 0.03}}, {"quantity": "saddle's energy from the gas, for a later part of the step", "definition": "The energy of the saddle less that of the reactants apart. It's negative where the saddle lies below the gas's level.", "eV": {"r²SCAN+rVV10": -0.86, "CCSD(T) on a cluster": -0.53, "HSE06-D3(BJ)": -0.65, "rev-vdW-DF2": -0.72, "RPBE": 0.1, "ωB97M-V on a cluster": -0.67}, "agreement": "The slab's 3 methods with dispersion agree on the sign, and span 0.21 eV, or 24% of r²SCAN+rVV10's value. RPBE, without dispersion, has the opposite sign to r²SCAN+rVV10.", "zero_point_term_to_add_eV": {"r²SCAN+rVV10": 0.22}}, {"quantity": "reverse barrier, for a part of the step", "definition": "The energy of the saddle less that of the path's end.", "eV": {"r²SCAN+rVV10": 0.31, "CCSD(T) on a cluster": 0.45, "HSE06-D3(BJ)": 0.36, "rev-vdW-DF2": 0.33, "RPBE": 0.69, "ωB97M-V on a cluster": 0.37}, "agreement": "The slab's 3 methods with dispersion span 0.05 eV, or 16% of r²SCAN+rVV10's value.", "zero_point_term_to_add_eV": {"r²SCAN+rVV10": 0.02}}, {"quantity": "largest rise", "definition": "Each method's own largest rise from one state to a later one, between the reactants and the products, among the states that it calculated. In r²SCAN+rVV10 it's from the adsorbed complex to the products apart.", "eV": {"r²SCAN+rVV10": 1.4, "CCSD(T) on a cluster": 1.26, "HSE06-D3(BJ)": 1.4, "rev-vdW-DF2": 1.27, "RPBE": 0.84, "ωB97M-V on a cluster": 1.32}, "agreement": "The slab's 3 methods with dispersion span 0.13 eV, or 9% of r²SCAN+rVV10's value.", "zero_point_term_to_add_eV": {"r²SCAN+rVV10": -0.12}}, {"quantity": "adsorption energy", "definition": "The energy of the adsorbed complex less that of the reactants apart. It's negative where the gas binds, before it reacts. Only places near the reacting sites were searched.", "eV": {"r²SCAN+rVV10": -1.39, "CCSD(T) on a cluster": -1.19, "HSE06-D3(BJ)": -1.3, "rev-vdW-DF2": -1.29, "RPBE": -0.74, "ωB97M-V on a cluster": -1.24}, "agreement": "The slab's 3 methods with dispersion agree on the sign, and span 0.10 eV, or 7% of r²SCAN+rVV10's value. RPBE, without dispersion, has the same sign as r²SCAN+rVV10.", "zero_point_term_to_add_eV": {"r²SCAN+rVV10": 0.19}}, {"quantity": "reaction energy", "definition": "The energy of the products apart less that of the reactants apart. It's negative where the step releases energy. The surface after was relaxed from this path's end, and may not be in its lowest form.", "eV": {"r²SCAN+rVV10": 0.01, "CCSD(T) on a cluster": 0.08, "HSE06-D3(BJ)": 0.09, "rev-vdW-DF2": -0.02, "RPBE": -0.26, "ωB97M-V on a cluster": 0.08}, "agreement": "The slab's 3 methods with dispersion lie on both sides of zero, and span 0.11 eV.", "zero_point_term_to_add_eV": {"r²SCAN+rVV10": 0.06}}, {"quantity": "reaction energy before anything leaves", "definition": "The energy of the path's end less that of the reactants apart.", "eV": {"r²SCAN+rVV10": -1.17, "CCSD(T) on a cluster": -0.98, "HSE06-D3(BJ)": -1.01, "rev-vdW-DF2": -1.05, "RPBE": -0.59, "ωB97M-V on a cluster": -1.04}, "agreement": "The slab's 3 methods with dispersion agree on the sign, and span 0.16 eV, or 14% of r²SCAN+rVV10's value. RPBE, without dispersion, has the same sign as r²SCAN+rVV10.", "zero_point_term_to_add_eV": {"r²SCAN+rVV10": 0.2}}, {"quantity": "desorption energy of what leaves", "definition": "The energy of the products apart less that of the path's end. It includes the surface's relaxation afterwards, and no barrier to it was searched for.", "eV": {"r²SCAN+rVV10": 1.18, "CCSD(T) on a cluster": 1.06, "HSE06-D3(BJ)": 1.11, "rev-vdW-DF2": 1.03, "RPBE": 0.33, "ωB97M-V on a cluster": 1.12}, "agreement": "The slab's 3 methods with dispersion agree on the sign, and span 0.15 eV, or 13% of r²SCAN+rVV10's value. RPBE, without dispersion, has the same sign as r²SCAN+rVV10.", "zero_point_term_to_add_eV": {"r²SCAN+rVV10": -0.14}}], "notes": ["Where two minima follow each other on the path, the saddle between them wasn't located. They can differ in conformation or in bonding.", "A separate search over sites and conformers found no product of this equation alone that lies more than 0.05 eV below this path's.", "No rate is given, since the barrier or the vibrations that were calculated don't support one."], "states": {"about": "All of these are r²SCAN+rVV10's, unless a key names another method. An atom's number is its place in the cell, and a bonded neighbour is any atom within about 1.3 times the sum of the covalent radii, which at a saddle can be a mere contact. Energies count from the surface before the step, with any arriving gas far away. An imaginary wavenumber is from DFT's curvature along a direction that the optimiser's model gave, so its size is roughly a lower limit. Stiff vibrations are the harmonic ones above 1300 cm⁻¹, of the atoms around the reacting bonds alone. A slab's gap and edges are those of the whole thin slab at its k-points, surface states and underside included, so they aren't the material's own. Where a molecule has no bound empty level, its LUMO is a state of its box. The dipole is the whole cell's, and is positive where its positive end is on top. Bader's charges are from VASP's smooth valence density, in basins that critic2 found, and in tests lay up to 0.23 e from those of our DFT code (about 6% of Si's, and 10% of H's). ", "in_order": [{"state": "the surface before the step", "is": "a minimum", "lengths_Å": {"Si112–O111": 1.59}, "bonded_neighbours_Å": {"O111": "Si112 1.59, Si81 1.63", "Si112": "F113 1.56, F115 1.57, F114 1.58, O111 1.59"}, "bader_charges_e": {"O111": -1.61, "Si112": 3.28}, "gap_eV": {"r²SCAN+rVV10": 6.68, "HSE06-D3(BJ)": 7.75}, "band_edges_from_the_vacuum_eV": {"r²SCAN+rVV10": {"highest_filled": -8.27, "lowest_empty": -1.6}, "HSE06-D3(BJ)": {"highest_filled": -9.21, "lowest_empty": -1.46}}, "dipole_e_Å": -0.12, "angles_deg": {"Si112–O111–Si81": 144}}, {"state": "the first arriving gas", "is": "a molecule of HF", "lengths_Å": {"F116–H117": 0.92}, "stiff_vibrations_per_cm": [4055], "bonded_neighbours_Å": {"F116": "H117 0.92", "H117": "F116 0.92"}, "bader_charges_e": {"F116": -0.77, "H117": 0.77}, "homo_lumo_gap_eV": {"r²SCAN+rVV10": 9.72, "HSE06-D3(BJ)": 10.73}}, {"state": "the second arriving gas", "is": "a molecule of H₂O", "lengths_Å": {"O118–H119": 0.96}, "stiff_vibrations_per_cm": [1629, 3778, 3882], "bonded_neighbours_Å": {"O118": "H119 0.96, H120 0.96", "H119": "O118 0.96"}, "bader_charges_e": {"O118": -1.25, "H119": 0.62}, "homo_lumo_gap_eV": {"r²SCAN+rVV10": 7.19, "HSE06-D3(BJ)": 7.95}}, {"state": "the adsorbed complex", "is": "a minimum off the path, the lowest that was found with the gas whole, which may lie at another site", "energy_eV": -1.39, "lengths_Å": {"O118–H117": 1.38, "F116–H117": 1.02, "O118–H119": 0.98, "F116–H103": 1.65, "H119–O100": 1.76}, "stiff_vibrations_per_cm": [1336, 1658, 2276, 3408, 3722], "bonded_neighbours_Å": {"O100": "H104 0.97, Si76 1.64", "H103": "O99 0.98", "F116": "H117 1.02", "H117": "F116 1.02", "O118": "H120 0.97, H119 0.98", "H119": "O118 0.98"}, "bader_charges_e": {"O100": -1.49, "H103": 0.69, "F116": -0.81, "H117": 0.76, "O118": -1.36, "H119": 0.72, "sum over the atoms from the gas": 0.0}, "gap_eV": {"r²SCAN+rVV10": 6.49, "HSE06-D3(BJ)": 7.6}, "dipole_e_Å": -0.24}, {"state": "the path's start", "is": "a minimum", "energy_eV": -0.9, "lengths_Å": {"Si112–F116": 1.69, "O118–H117": 0.98, "O111–H119": 1.38, "F116–H117": 1.78, "O118–H119": 1.08, "Si112–O111": 1.74}}, {"state": "intermediate 1", "is": "a minimum", "energy_eV": -0.88, "lengths_Å": {"Si112–F116": 1.65, "O118–H117": 0.97, "O111–H119": 1.08, "F116–H117": 1.99, "O118–H119": 1.4, "Si112–O111": 1.81}}, {"state": "the saddle", "is": "a saddle", "energy_eV": -0.86, "lengths_Å": {"Si112–F116": 1.64, "O118–H117": 0.97, "O111–H119": 1.04, "F116–H117": 2.08, "O118–H119": 1.47, "Si112–O111": 1.87}, "angles_deg": {"H117–F116–Si112": 125, "O111–Si112–F116": 82, "F116–H117–O118": 116, "H119–O118–H117": 99, "O118–H119–O111": 170, "Si112–O111–H119": 110}, "stiff_vibrations_per_cm": [1507, 1626, 2385, 3310, 3752], "bonded_neighbours_Å": {"O111": "H119 1.04, Si81 1.68, Si112 1.87", "Si112": "F113 1.60, F115 1.60, F114 1.63, F116 1.64, O111 1.87", "F116": "Si112 1.64", "H117": "O118 0.97", "O118": "H117 0.97, H120 0.99", "H119": "O111 1.04"}, "bader_charges_e": {"O111": -1.56, "Si112": 3.29, "F116": -0.84, "H117": 0.69, "O118": -1.33, "H119": 0.71}, "gap_eV": {"r²SCAN+rVV10": 6.67, "HSE06-D3(BJ)": 7.76}, "dipole_e_Å": -0.36}, {"state": "the path's end", "is": "a minimum", "energy_eV": -1.17, "lengths_Å": {"Si112–F116": 1.57, "O118–H117": 0.96, "O111–H119": 0.98, "F116–H117": 2.57, "O118–H119": 1.73, "Si112–O111": 2.78}, "stiff_vibrations_per_cm": [1650, 3349, 3449, 3818], "bonded_neighbours_Å": {"O111": "H119 0.98, Si81 1.62", "Si112": "F114 1.56, F116 1.57, F113 1.57, F115 1.57", "F116": "Si112 1.57", "H117": "O118 0.96", "O118": "H117 0.96, H120 0.98", "H119": "O111 0.98"}, "bader_charges_e": {"O111": -1.51, "Si112": 3.29, "F116": -0.83, "H117": 0.66, "O118": -1.32, "H119": 0.7}, "gap_eV": {"r²SCAN+rVV10": 6.57, "HSE06-D3(BJ)": 7.6}, "dipole_e_Å": 0.13}, {"state": "the surface after the step", "is": "a minimum", "lengths_Å": {"O111–H119": 0.96}, "stiff_vibrations_per_cm": [3778], "bonded_neighbours_Å": {"O111": "H119 0.96, Si81 1.62", "H119": "O111 0.96"}, "bader_charges_e": {"O111": -1.5, "H119": 0.7}, "gap_eV": {"r²SCAN+rVV10": 6.59, "HSE06-D3(BJ)": 7.63}, "band_edges_from_the_vacuum_eV": {"r²SCAN+rVV10": {"highest_filled": -8.09, "lowest_empty": -1.5}, "HSE06-D3(BJ)": {"highest_filled": -9.02, "lowest_empty": -1.39}}, "dipole_e_Å": 0.0}, {"state": "the first leaving gas", "is": "a molecule of H₂O", "lengths_Å": {"O118–H117": 0.96}, "stiff_vibrations_per_cm": [1636, 3782, 3885], "bonded_neighbours_Å": {"H117": "O118 0.96", "O118": "H117 0.96, H120 0.96"}, "bader_charges_e": {"H117": 0.62, "O118": -1.24}, "homo_lumo_gap_eV": {"r²SCAN+rVV10": 7.19, "HSE06-D3(BJ)": 7.96}}, {"state": "the second leaving gas", "is": "a molecule of SiF₄", "lengths_Å": {"Si112–F116": 1.56}, "bonded_neighbours_Å": {"Si112": "F115 1.56, F114 1.56, F113 1.56, F116 1.56", "F116": "Si112 1.56"}, "bader_charges_e": {"Si112": 3.3, "F116": -0.82}, "homo_lumo_gap_eV": {"r²SCAN+rVV10": 10.5, "HSE06-D3(BJ)": 11.51}}]}, "structures": {"about": "Positions in Å of the reacting groups and the atoms that hold them, with the vacuum along +z. The minima and saddles are r²SCAN+rVV10's. The slab is periodic in its plane, so two bonded atoms may be printed a cell apart.", "the path's start": "Si81 5.08 12.36 12.82; O111 4.75 11.83 14.34; Si112 4.32 12.86 15.67; F113 5.40 13.31 16.75; F114 4.61 14.18 14.72; F115 2.75 13.29 15.81; F116 3.98 11.46 16.55; H117 3.88 9.83 15.86; O118 3.83 9.63 14.90; H119 4.23 10.56 14.53; H120 4.46 8.88 14.61", "the saddle": "Si81 5.12 12.37 12.79; O111 4.85 11.91 14.39; Si112 4.44 13.09 15.78; F113 5.09 13.92 16.98; F114 4.85 14.22 14.69; F115 2.85 13.27 15.70; F116 4.46 11.71 16.66; H117 3.84 9.84 15.97; O118 3.68 9.78 15.02; H119 4.43 10.97 14.58; H120 4.16 8.99 14.68", "the path's end": "Si81 5.09 12.33 12.81; O111 4.99 11.76 14.32; Si112 4.37 13.34 16.51; F113 4.03 14.19 17.78; F114 5.61 14.00 15.84; F115 3.10 13.39 15.59; F116 4.62 11.88 17.02; H117 3.60 9.70 16.12; O118 3.40 9.74 15.17; H119 4.38 11.02 14.54; H120 3.90 9.01 14.76"}, "notes_on_the_results": {"doubts": ["O118–H119 parted between the path's start and intermediate 1, where no saddle was located, so the saddles given are those of other parts of the step.", "The path's start lies 0.49 eV above the adsorbed complex. No path up to it was converged, so a higher saddle may lie there.", "At the path's start F116–H117 parted already. No saddle was located for that, and one may lie higher.", "One of the potential's lowest adsorbed complexes reacted as DFT relaxed it, by this step or another, so there may be a way with no barrier."]}, "run_times": ["relaxations with the learned potential PET-MAD and D3(BJ) (115 atoms): 180 s on 8 vCPUs (Intel Xeon).", "search for the step's paths with the learned potential PET-MAD and D3(BJ) (120 atoms): 12,177 s on 16 vCPUs (AMD EPYC).", "starts for a second search with the learned potential PET-MAD and D3(BJ) (120 atoms): 283 s on 8 vCPUs (Intel Xeon).", "searches for saddles and their ends with a learned potential, and not DFT (120 atoms): 194 s on one shared H100.", "single points on a second search's paths with the learned potential PET-MAD and D3(BJ) (120 atoms): 248 s on 4 vCPUs (AMD EPYC).", "search for the lowest product with the learned potential PET-MAD and D3(BJ), 2 runs (117 to 120 atoms): 291 to 310 s each on 16 vCPUs (Intel Xeon).", "first guesses at the step's saddles with the learned potential PET-MAD and D3(BJ) (117 atoms): 483 s on 16 vCPUs (AMD EPYC).", "relaxations with a learned potential, and not DFT (112 atoms): 21 s on one shared H100.", "checks of the proposed structures with the learned potential PET-MAD and D3(BJ) (117 atoms): 45 s on 8 vCPUs (AMD EPYC).", "search for adsorbed complexes with the learned potential PET-MAD and D3(BJ), 2 runs (120 atoms): 964 to 1,183 s each on 16 vCPUs (AMD EPYC).", "single points of a molecule or a capped cluster in HSE06-D3(BJ), ωB97M-V, r²SCAN+rVV10, in a triple-zeta basis, in PySCF, 9 runs (2 to 14 atoms): 9 to 130 s each on 8 vCPUs (AMD EPYC, Intel Xeon).", "CCSD(T) of a molecule or a capped cluster in a triple-zeta basis, with MP2 in a quadruple-zeta one, in PySCF, 6 runs (2 to 9 atoms): 6 to 103 s each on 8 vCPUs (AMD EPYC, Intel Xeon).", "CCSD(T) of a molecule or a capped cluster in a triple-zeta basis, with MP2 in a quadruple-zeta one, in PySCF, 3 runs (14 atoms): 379 to 383 s each on 16 vCPUs (AMD EPYC, Intel Xeon)."]}